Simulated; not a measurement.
{"formula": "Tl9AmSe6", "space_group": "I4/m", "property": "altermagnetism and spin splitting", "method": {"name": "r²SCAN+rVV10", "program": "dft", "known_error": "Its classing of a given order agreed with a second analysis for all 137 antiferromagnets in our tests, so it is as sure as the calculated order and structure."}, "notes": ["In the calculated order, spins are opposed in half of the Am–Am pairs at 8.52 Å and in half at 8.72 Å. The real crystal's pattern can be another.", "The values leave out spin–orbit coupling.", "The remaining notes are on the crystal's structure and ground state.", "Nearly all the compounds of Am from which the hull is built are copies of like elements' compounds, so a missing competing phase is likelier than usual.", "A partly filled 5f shell has several states in r²SCAN, and a calculation can end in one that is up to 0.1 eV per atom above the lowest, with another gap and another ranking of the magnetic orders. In our tests, r²SCAN's volumes for metals with moments on americium ran from 4 to 15% too large. In our tests against measurement, r²SCAN bound trivalent americium too weakly, by about 0.8 eV for each Am atom, and tetravalent by 0.4. So it can make americium divalent where it really isn't.", "The moments on americium are the spins alone, without the orbital moment. In trivalent americium, the usual kind, the orbital moment cancels the spin, so americium may really have no moment.", "DFT can miss strong correlation in the 5f bands of americium, so the real states at the Fermi level may be quite different.", "r²SCAN+rVV10 can give a metal moments that are too large, or that the real one lacks, and can choose the wrong order."], "caution": "The crystal's structure or ground state is in some doubt; see the notes after the results.", "values": {"is_altermagnet": false, "largest_spin_moment_within_a_sphere_μB": 6.01}, "structure": {"cell": {"a": 8.518, "c": 12.625}, "sites": [["Tl", "2a", 0, 0, 0], ["Tl", "16i", 0.1485, 0.3499, 0.3441], ["Am", "2b", 0, 0, 0.5], ["Se", "4e", 0, 0, 0.271], ["Se", "8h", 0.1772, 0.3528, 0]], "relaxed_in": "r²SCAN+rVV10", "starting_structure": "a guess, made by putting other elements into another crystal's structure, with its cell estimated from like compounds, by learned potentials and a fit to DFT's volumes"}, "ground_state": {"method": "r²SCAN+rVV10", "program": "dft", "energy_above_hull_meV_per_atom": 11, "magnetic_order": "antiferromagnetic", "kind_of_order_is_decided_in_this_method": false}, "notes_on_the_results": {"notes": ["It isn't an altermagnet, since a translation takes one spin's atoms to the other's, which makes the two spins' bands the same at every k-point. None of the orders that were searched is one.", "The remaining notes are on the crystal's structure and ground state.", "The magnetic order is undecided, since the lowest states are too close to rank with confidence.", "The ground state's bands, in r²SCAN+rVV10, touch or overlap only slightly, and that functional can close a real gap.", "Spin–orbit coupling takes the ground state's density of states at the Fermi level from 0.09 to 0.18 per eV per atom."]}}